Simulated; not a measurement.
{"formula": "CsLuZnS3", "space_group": "Cmcm", "property": "spin–orbit splittings at the band edges", "method": {"name": "r²SCAN with spin–orbit coupling", "program": "dft", "known_error": "In our tests on 11 semiconductors with no atom heavier than tellurium, r²SCAN's split-off energies were typically 5% under the measured ones (in Carrier and Wei, arXiv:cond-mat/0403409), while its gaps are usually too narrow, and its spin splittings have had only one test against measurement (Sakano et al., arXiv:1205.3005)."}, "notes": ["The bands, and so the gap, were made self-consistent with spin–orbit coupling, with no atom moved.", "The crystal has an inversion, which with time reversal keeps every level twofold, so no band's spins are split.", "Coordinates of k are in the reciprocal axes of the conventional cell.", "The remaining notes are on the crystal's structure and ground state.", "The gap in r²SCAN+rVV10 is typically 20 to 30% too narrow, by our tests."], "caution": "Some of these results are doubtful; see the notes after them.", "structure": {"cell": {"a": 3.92, "b": 15.288, "c": 10.329}, "sites": [["Cs", "4c", 0, 0.2608, 0.25], ["Lu", "4a", 0, 0, 0], ["Zn", "4c", 0, 0.5414, 0.25], ["S", "4c", 0, 0.9499, 0.25], ["S", "8f", 0, 0.3856, 0.556]], "relaxed_in": "r²SCAN+rVV10", "starting_structure": "a calculated one, made by putting other elements into a structure from the Materials Project or the Crystallography Open Database and relaxing it with the learned potential PET-OMat"}, "values": {"r²SCAN_gap_without_the_coupling_eV": 3.06, "r²SCAN_gap_with_the_coupling_eV": 3.04, "valence_top_at": "Γ", "conduction_bottom_at": "zone-boundary point k = (0, 1, 0)", "valence_spin_splitting_meV": 0, "valence_spin_splitting_coefficient_α_eV_Å": 0, "conduction_spin_splitting_meV": 0, "conduction_spin_splitting_coefficient_α_eV_Å": 0}, "ground_state": {"method": "r²SCAN+rVV10", "program": "dft", "energy_above_hull_meV_per_atom": 0, "magnetic_order": "none"}, "notes_on_the_results": {"notes": ["Without the coupling, the valence edge at Γ has three levels within 166 meV. With it, the second pair of levels there lies 105 meV lower than the first, and the third 214 meV lower. The closest fit to one threefold level has a split-off energy of 117 meV. That doesn't count as a value, since without the coupling another level lies only 112 meV beyond them, and may be among those pairs.", "Without the coupling, the conduction edge isn't a threefold level that lies clear of the other bands, so it gets no split-off energy."]}, "run_times": {"this_property": ["r²SCAN single point, 2 runs (12 atoms): 8 s (48 k-points) and 15 s (120 k-points) on 4 vCPUs (AMD EPYC).", "r²SCAN single point with band energies (12 atoms, 48 k-points, bands at 66 k-points): 9 s on 16 vCPUs (AMD EPYC).", "r²SCAN single point with band energies (12 atoms, 48 k-points, bands at 18 k-points): 14 s on 4 vCPUs (AMD EPYC).", "r²SCAN+SOC single point with band energies (12 atoms, 48 k-points, with a search for the band edges over many further k-points): 18 s on 16 vCPUs (AMD EPYC).", "Together these used 9.7 vCPU-minutes."]}}